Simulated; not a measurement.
{"film": "amorphous In–Zn oxide (In:Zn = 5:1)", "defect": "an oxygen vacancy", "method": "Plane-wave PAW DFT in VASP 6.6.1, with the potentials In_d, Ga_d_GW, Zn, O and H, at 450 eV, in a periodic amorphous cell of about 72 metal atoms, made self-consistent at the one k-point (¼, ¼, ¼). Each run begins with a rough one in PBEsol, which in a charged cell gives a BRMIX warning, as it starts from neutral atoms. Every run is a single point at a structure that r²SCAN relaxed in our DFT code, in a cell that a learned potential had quenched. A defect's structure is a minimum from a search about one site. It needn't be the lowest there, nor its charge the stable one. The cell has one defect for about 100 O, and a uniform background cancels any charge. Its O are matched to the perfect film's by the least movement, which also names any vacant site, and a distance from the defect is from the nearest of that site and its H. The O K edge is the absorption of X-rays by one O's 1s electron, in the dipole approximation, as the mean of three polarisations. The cell is made self-consistent, without spin, with a whole 1s electron or half of one taken from that O and from the cell, in the meta-GGA r²SCAN or LAK. With that density held, the empty levels are found at four special k-points. A line's energy is its level, plus the cost in total energy of the whole hole in the same functional, plus one constant for each method, which puts crystalline ZnO's highest peak at 537.6 eV, the median of seven published spectra, which span 1.1 eV. Lines are Gaussians, 1 eV wide at half height, and there are no vibrations or excitations of a second electron. Everything is for 528 to 548 eV. The edge is where the cross-section first reaches 0.25 Mb, the mean energy is weighted by it, and a peak is a maximum that stands out by 3% of the highest. An initial-state shift is the depth of r²SCAN's 1s level with no hole, less the mean in the perfect cell. For that, the levels of the half of the atoms that lie furthest from the defect are aligned with the perfect cell's. The O is the hydroxyl's, or at a vacancy the one within 4 Å whose level the vacancy changes most, up or down. It's compared with the O at the same site of the perfect film. A film's spectrum would be the mean over all its O. In, Ga and Zn count as bonded to O within 2.65, 2.35 and 2.5 Å, and to H within 2.45, 2.2 and 2.25, and H to O within 1.3.", "film's_making": "The film is modelled by 7 cubic, periodic and stoichiometric cells of 174 atoms, with no surface and no hydrogen of their own. A learned potential cooled each from a melt, at 30 K/ps from 1,900 to 700 K, at no pressure. Most compositions were cooled more slowly, but those like this one then tend to crystallise. 1 more of this film's cells was dropped for beginning to crystallise. r²SCAN relaxed the cells to zero pressure, though a cube keeps a shear stress of about 1 GPa, and aged them: it put a vacancy (neutral, and +2) or a proton at each O, or a hydride beside each metal atom, relaxed, undid that and relaxed again, and kept any form that was over 0.04 eV lower with no O–O or metal–metal bond. A wider search can still find lower ones. A sputtered or ALD film isn't made so, and its structure may differ.", "known_errors": "At three sites in r²SCAN with a whole hole, a 3×3×3 mesh in place of the four k-points changed the cross-section by 1% on average, and moved the edge and peaks by at most 0.1 eV, though a faint peak can come or go. No larger cell was tried, and no second code has repeated a spectrum.", "lab_check": "Six measured peaks of crystalline β-Ga₂O₃, In₂O₃ and Mg(OH)₂ were compared with our nearest ones. On the scale that we had fixed beforehand, from the highest peaks of ZnO and MgO, r²SCAN's with a whole hole were 1.0 eV off on average, or 30% of the peaks' spacing, which misses our bar of 15%. That matched different peaks of MgO, so after seeing the spectra we set the scale here on ZnO alone. On it the miss is 0.5 eV (15%) with a whole hole in either functional, which is no fresh test. Half a hole does as well on the oxides, but gives no separate first peak in the hydroxide. The heights weren't checked, and we found no measured spectrum of a film like these or of a defect.", "series": "O K edges: oxygen vacancies in amorphous In–Zn oxide (In:Zn = 5:1)", "cell": {"name": "cell 6, site 133", "atoms_with_no_defect": "In60 Zn12 O102", "side_Å": 13.24, "film's_density_g/cm³": 6.63}, "charge": "0", "metals_about_the_vacant_site_in_the_perfect_film": "In3Zn", "atoms_within_4_Å_of_the_defect_or_described_below,_by_their_numbers_in_this_cell,_xyz_in_Å": "the vacant site: 0.00 0.00 0.00; In 40: 1.29 -1.32 0.92; Zn 63: 0.07 1.42 1.54; In 31: -1.77 -1.06 0.48; In 16: 1.01 1.15 -1.85; O 73: 0.43 2.45 -0.21; O 167: -1.73 0.55 1.96; O 118: 2.68 -0.34 -0.33; O 133: 1.46 0.10 2.41; O 75: -1.47 -2.11 -1.38; O 124: 1.29 -0.71 -2.78; O 96: -1.08 0.80 -2.85; O 170: -1.49 -2.33 2.13; O 164: 0.84 -3.43 0.54; In 30: -0.98 -1.22 -3.44; Zn 67: -1.45 -0.90 3.45; In 49: -0.04 -3.60 -1.46; In 46: 3.07 -1.61 -1.92", "about_this_form": ["In r²SCAN this form's highest filled level lies over the conduction edge or within 0.3 eV of it, so in a larger cell the band may take its electrons."], "O": "atom 73", "is": "the most changed O within 4 Å", "neighbours_(and_how_many_O_each_metal_has)": "Zn at 2.06 Å (4 O), In at 2.17 Å (5 O), In at 2.22 Å (6 O), In at 2.33 Å (5 O)", "from_the_defect_Å": 2.49, "in_the_perfect_film": "Zn at 2.11 Å (5 O), In at 2.14 Å (6 O), In at 2.16 Å (5 O), In at 2.23 Å (6 O)", "moved_from_there_Å": 0.26, "initial-state_shift_in_r²SCAN_eV": 0.65, "of_which_the_change_from_the_perfect_film_eV": 0.5, "absorption_in_the_perfect_film": {"cross-section_in_Mb_at_every_0.5_eV_from_528_eV": {"r²SCAN, whole hole": "0.00 0.00 0.00 0.00 0.01 0.03 0.10 0.25 0.41 0.67 1.01 1.18 1.08 0.87 0.77 0.69 0.58 0.56 0.61 0.68 0.72 0.63 0.52 0.47 0.47 0.46 0.43 0.42 0.42 0.39 0.41 0.43 0.39 0.37 0.35 0.33 0.31 0.31 0.32 0.32 0.33", "r²SCAN, half a hole": "0.00 0.00 0.00 0.01 0.03 0.08 0.17 0.26 0.41 0.66 0.99 1.21 1.15 1.03 0.96 0.81 0.71 0.71 0.77 0.88 0.89 0.77 0.66 0.62 0.59 0.54 0.54 0.57 0.51 0.48 0.51 0.49 0.47 0.45 0.40 0.38 0.37 0.37 0.36 0.35 0.37", "LAK, whole hole": "0.00 0.00 0.00 0.00 0.01 0.04 0.12 0.26 0.42 0.68 1.02 1.20 1.07 0.83 0.74 0.69 0.57 0.54 0.59 0.66 0.67 0.58 0.47 0.43 0.44 0.43 0.41 0.41 0.42 0.40 0.42 0.43 0.39 0.36 0.34 0.32 0.31 0.31 0.32 0.32 0.32"}, "peaks_in_eV_(and_Mb)": {"r²SCAN, whole hole": "533.5 (1.18), 537.9 (0.72), 543.4 (0.43)", "r²SCAN, half a hole": "533.6 (1.22), 537.7 (0.91), 543.1 (0.51)", "LAK, whole hole": "533.5 (1.20), 537.8 (0.68)"}, "edge_eV": {"r²SCAN, whole hole": 531.51, "r²SCAN, half a hole": 531.43, "LAK, whole hole": 531.48}, "mean_energy_eV": {"r²SCAN, whole hole": 538.18, "r²SCAN, half a hole": 538.3, "LAK, whole hole": 538.15}}, "absorption_with_the_defect": {"cross-section_in_Mb_at_every_0.5_eV_from_528_eV": {"r²SCAN, whole hole": "0.00 0.00 0.00 0.00 0.01 0.05 0.15 0.32 0.60 0.95 1.18 1.17 1.02 0.86 0.72 0.59 0.49 0.50 0.55 0.63 0.69 0.68 0.59 0.48 0.40 0.37 0.36 0.35 0.35 0.34 0.32 0.32 0.31 0.31 0.32 0.30 0.29 0.30 0.32 0.33 0.35", "r²SCAN, half a hole": "0.00 0.00 0.00 0.01 0.05 0.12 0.22 0.40 0.66 1.01 1.23 1.21 1.16 1.12 0.96 0.72 0.61 0.63 0.71 0.83 0.90 0.86 0.72 0.58 0.50 0.46 0.44 0.45 0.44 0.40 0.38 0.37 0.37 0.36 0.34 0.32 0.32 0.34 0.36 0.36 0.36", "LAK, whole hole": "0.00 0.00 0.00 0.00 0.01 0.06 0.16 0.34 0.63 0.96 1.17 1.15 0.99 0.82 0.70 0.57 0.48 0.49 0.55 0.61 0.66 0.63 0.55 0.45 0.37 0.34 0.34 0.33 0.34 0.34 0.33 0.32 0.32 0.32 0.31 0.29 0.29 0.30 0.31 0.33 0.34"}, "peaks_in_eV_(and_Mb)": {"r²SCAN, whole hole": "533.2 (1.21), 538.2 (0.70)", "r²SCAN, half a hole": "533.2 (1.24), 538.0 (0.90)", "LAK, whole hole": "533.2 (1.19), 538.1 (0.66)"}, "edge_eV": {"r²SCAN, whole hole": 531.33, "r²SCAN, half a hole": 531.09, "LAK, whole hole": 531.28}, "mean_energy_eV": {"r²SCAN, whole hole": 537.78, "r²SCAN, half a hole": 537.75, "LAK, whole hole": 537.75}}, "change_from_the_perfect_film_eV": {"edge": {"r²SCAN, whole hole": -0.19, "r²SCAN, half a hole": -0.33, "LAK, whole hole": -0.2}, "mean energy": {"r²SCAN, whole hole": -0.41, "r²SCAN, half a hole": -0.55, "LAK, whole hole": -0.39}}, "run_times": ["r²SCAN ground state, with core levels and field gradients, in VASP, 2 runs (173 to 174 atoms): 617 to 717 s each on 16 vCPUs (AMD EPYC, Intel Xeon).", "r²SCAN single point with a core hole, and its absorption at that density, in VASP, 2 runs (173 to 174 atoms): 2,249 to 2,991 s each on 16 vCPUs (AMD EPYC).", "r²SCAN single point with half a core hole, and its absorption at that density, in VASP, 2 runs (173 to 174 atoms): 2,057 to 2,139 s each on 16 vCPUs (AMD EPYC).", "LAK single point with a core hole, and its absorption at that density, in VASP, 2 runs (173 to 174 atoms): 2,301 to 2,622 s each on 16 vCPUs (AMD EPYC, Intel Xeon).", "LAK ground state, with core levels and field gradients, in VASP, 2 runs (173 to 174 atoms): 874 to 1,026 s each on 16 vCPUs (AMD EPYC, Intel Xeon)."]}